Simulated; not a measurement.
{"material": "amorphous P₀.₇La₀.₃O₂.₂ on 4H-SiC", "family": "amorphous insulators on GaN and silicon carbide", "design": {"channel": "4H-SiC", "host": "P", "guest": "La", "share": 0.3, "nitrogen": 0}, "what": "one periodic stack of amorphous P₀.₇La₀.₃O₂.₂ and 4H-SiC(0001), with two interfaces", "formula": "La9C120H24O78P21Si120", "method": "Quenched from the melt with the learned potential PET-MAD, and partly relaxed in r²SCAN with the channel's inner planes held. The barriers use this stack's line-up, HSE06 edges for the channel, and dielectric-dependent PBE0 edges for the vibrating glass. The channel is two mirrored halves, whose backs are capped with hydrogen and face each other across a gap.", "check_against_measurements": {"summary": "Barriers for holes were compared with 18 photoemission values from three groups, mostly of simple oxides on GaN. A change of insulator within one group's values was 0.63 eV off, against 1.03 eV for predicting no change, but among the metal oxides alone it was hardly better than predicting no change. Barriers for electrons failed the same check (1.6 eV off, no better than no change), and oxynitrides, the interface's own dipole and the other properties are unchecked.", "properties": {"barrier for holes": {"bar": "missed, with an error in a change of 0.63 eV, where 0.5 was allowed and predicting no change gives 1.03", "least_change_taken_as_resolved": "0.65 eV"}}, "failed": {"barrier for electrons": "an error in a change of 1.63 eV, against a bar of 0.50 and 1.60 for predicting no change"}}, "known_limit": "Against 12 measured cases on GaN and SiC, ten of this method's conduction edges were within about 0.8 eV, as often high as low. MgO's was about 3 eV too low, and that of an oxide of Al and Ti 1.5 eV too high. So a change in the barrier for electrons between insulators was no better than predicting none.", "caveats": ["By our own rule, a cell is partly crystallised if its cations' strongest Bragg peak is over half a perfect crystal's. Glassy ones have 0.15 to 0.4 of it, and some lie between.", "The hybrid's gaps of these glasses can miss those of real films by about 2 eV either way. Silica's is 9.9 eV against a measured 8.9 (Afanas'ev and Stesmans, 2000), and MgO's barriers on GaN are 2.3 eV for holes and 0.1 for electrons, against a measured 1.2 and 2.8 (Supardan and colleagues, 2019)."], "quench_ps": 14.4, "partly_crystallised": false, "strongest_bragg_peak_of_the_cations": 0.279, "barriers_ev": {"electrons": 3.247, "holes": 2.364}, "r2scan_gap_at_one_k_point_ev": 1.574, "largest_force_left_ev_angstrom": 0.225, "structure_from_learned_potential": {"lattice_angstrom": [[9.228, 5.328, 0.0], [-9.228, 5.328, 0.0], [0.0, 0.0, 44.86]], "sites_fractional": [["Si", 0.9997, 0.5022, 0.6083], ["Si", 0.1714, 0.8364, 0.6109], ["Si", 0.0007, 0.0214, 0.6135], ["Si", 0.1698, 0.3391, 0.6102], ["Si", 0.3388, 0.6729, 0.6094], ["Si", 0.3252, 0.1572, 0.612], ["Si", 0.4993, 0.503, 0.6121], ["Si", 0.6657, 0.8365, 0.6088], ["Si", 0.502, 0.0003, 0.6083], ["Si", 0.6717, 0.3388, 0.6089], ["Si", 0.8366, 0.669, 0.6099], ["Si", 0.8267, 0.1673, 0.6113], ["C", 0.1688, 0.6692, 0.5971], ["C", 0.3347, 0.0002, 0.5961], ["C", 0.1694, 0.1719, 0.5967], ["C", 0.3355, 0.5049, 0.5968], ["C", 0.5013, 0.8354, 0.5942], ["C", 0.4968, 0.3316, 0.5998], ["C", 0.6685, 0.6683, 0.5976], ["C", 0.8319, 0.0028, 0.5968], ["C", 0.6641, 0.17, 0.5957], ["C", 0.8351, 0.5046, 0.5944], ["C", 0.0031, 0.8437, 0.6002], ["C", 0.999, 0.3338, 0.5972], ["Si", 0.1673, 0.6674, 0.5545], ["Si", 0.3335, 0.0002, 0.5543], ["Si", 0.1669, 0.1671, 0.5548], ["Si", 0.3338, 0.5008, 0.5546], ["Si", 0.5001, 0.8336, 0.5534], ["Si", 0.4986, 0.3325, 0.5556], ["Si", 0.6669, 0.6666, 0.5548], ["Si", 0.8336, 0.0006, 0.5548], ["Si", 0.6663, 0.1672, 0.5541], ["Si", 0.8335, 0.5006, 0.5534], ["Si", 0.0006, 0.8361, 0.5558], ["Si", 0.9995, 0.3329, 0.5548], ["C", 0.1667, 0.5, 0.5408], ["C", 0.3333, 0.8333, 0.5408], ["C", 0.1667, 1.0, 0.5408], ["C", 0.3333, 0.3333, 0.5408], ["C", 0.5, 0.6667, 0.5408], ["C", 0.5, 0.1667, 0.5408], ["C", 0.6667, 0.5, 0.5408], ["C", 0.8333, 0.8333, 0.5408], ["C", 0.6667, 1.0, 0.5408], ["C", 0.8333, 0.3333, 0.5408], ["C", 0.0, 0.6667, 0.5408], ["C", 0.0, 0.1667, 0.5408], ["Si", 0.1667, 0.5, 0.4986], ["Si", 0.3333, 0.8333, 0.4986], ["Si", 0.1667, 1.0, 0.4986], ["Si", 0.3333, 0.3333, 0.4986], ["Si", 0.5, 0.6667, 0.4986], ["Si", 0.5, 0.1667, 0.4986], ["Si", 0.6667, 0.5, 0.4986], ["Si", 0.8333, 0.8333, 0.4986], ["Si", 0.6667, 1.0, 0.4986], ["Si", 0.8333, 0.3333, 0.4986], ["Si", 0.0, 0.6667, 0.4986], ["Si", 0.0, 0.1667, 0.4986], ["C", 0.1667, 0.6667, 0.4846], ["C", 0.3333, 0.0, 0.4846], ["C", 0.1667, 0.1667, 0.4846], ["C", 0.3333, 0.5, 0.4846], ["C", 0.5, 0.8333, 0.4846], ["C", 0.5, 0.3333, 0.4846], ["C", 0.6667, 0.6667, 0.4846], ["C", 0.8333, 0.0, 0.4846], ["C", 0.6667, 0.1667, 0.4846], ["C", 0.8333, 0.5, 0.4846], ["C", 0.0, 0.8333, 0.4846], ["C", 0.0, 0.3333, 0.4846], ["Si", 0.1667, 0.6667, 0.4425], ["Si", 0.3333, 0.0, 0.4425], ["Si", 0.1667, 0.1667, 0.4425], ["Si", 0.3333, 0.5, 0.4425], ["Si", 0.5, 0.8333, 0.4425], ["Si", 0.5, 0.3333, 0.4425], ["Si", 0.6667, 0.6667, 0.4425], ["Si", 0.8333, 0.0, 0.4425], ["Si", 0.6667, 0.1667, 0.4425], ["Si", 0.8333, 0.5, 0.4425], ["Si", 0.0, 0.8333, 0.4425], ["Si", 0.0, 0.3333, 0.4425], ["C", 1.0, 0.5, 0.4286], ["C", 0.1667, 0.8333, 0.4286], ["C", 0.0, 0.0, 0.4286], ["C", 0.1667, 0.3333, 0.4286], ["C", 0.3333, 0.6667, 0.4286], ["C", 0.3333, 0.1667, 0.4286], ["C", 0.5, 0.5, 0.4286], ["C", 0.6667, 0.8333, 0.4286], ["C", 0.5, 1.0, 0.4286], ["C", 0.6667, 0.3333, 0.4286], ["C", 0.8333, 0.6667, 0.4286], ["C", 0.8333, 0.1667, 0.4286], ["Si", 1.0, 0.5, 0.3864], ["Si", 0.1667, 0.8333, 0.3864], ["Si", 0.0, 0.0, 0.3864], ["Si", 0.1667, 0.3333, 0.3864], ["Si", 0.3333, 0.6667, 0.3864], ["Si", 0.3333, 0.1667, 0.3864], ["Si", 0.5, 0.5, 0.3864], ["Si", 0.6667, 0.8333, 0.3864], ["Si", 0.5, 1.0, 0.3864], ["Si", 0.6667, 0.3333, 0.3864], ["Si", 0.8333, 0.6667, 0.3864], ["Si", 0.8333, 0.1667, 0.3864], ["C", 0.1667, 0.6667, 0.3723], ["C", 0.3333, 0.0, 0.3723], ["C", 0.1667, 0.1667, 0.3723], ["C", 0.3333, 0.5, 0.3723], ["C", 0.5, 0.8333, 0.3723], ["C", 0.5, 0.3333, 0.3723], ["C", 0.6667, 0.6667, 0.3723], ["C", 0.8333, 0.0, 0.3723], ["C", 0.6667, 0.1667, 0.3723], ["C", 0.8333, 0.5, 0.3723], ["C", 0.0, 0.8333, 0.3723], ["C", 0.0, 0.3333, 0.3723], ["H", 0.1667, 0.6667, 0.3485], ["H", 0.3333, 0.0, 0.3485], ["H", 0.1667, 0.1667, 0.3485], ["H", 0.3333, 0.5, 0.3485], ["H", 0.5, 0.8333, 0.3485], ["H", 0.5, 0.3333, 0.3485], ["H", 0.6667, 0.6667, 0.3485], ["H", 0.8333, 0.0, 0.3485], ["H", 0.6667, 0.1667, 0.3485], ["H", 0.8333, 0.5, 0.3485], ["H", 0.0, 0.8333, 0.3485], ["H", 0.0, 0.3333, 0.3485], ["Si", 0.9978, 0.5067, 0.998], ["Si", 0.1703, 0.8379, 0.0007], ["Si", 0.0021, 0.002, 0.0025], ["Si", 0.1642, 0.3315, 0.0], ["Si", 0.3341, 0.6693, 0.0015], ["Si", 0.3361, 0.1691, 0.9974], ["Si", 0.5032, 0.5016, 0.9973], ["Si", 0.664, 0.8331, 0.0034], ["Si", 0.4999, 0.9994, 0.0013], ["Si", 0.6656, 0.3333, 0.9985], ["Si", 0.8338, 0.677, 0.9967], ["Si", 0.8359, 0.1677, 0.0006], ["C", 0.1664, 0.6673, 0.0136], ["C", 0.3372, 0.0047, 0.014], ["C", 0.1689, 0.1689, 0.0141], ["C", 0.3325, 0.4995, 0.012], ["C", 0.4985, 0.834, 0.0161], ["C", 0.4999, 0.3349, 0.0131], ["C", 0.666, 0.6677, 0.0138], ["C", 0.8336, 0.0008, 0.0147], ["C", 0.6687, 0.1663, 0.0131], ["C", 0.8322, 0.5054, 0.0119], ["C", 0.0014, 0.8358, 0.014], ["C", 0.9998, 0.3378, 0.0129], ["Si", 0.1661, 0.6663, 0.056], ["Si", 0.3343, 0.0015, 0.0561], ["Si", 0.168, 0.1673, 0.0562], ["Si", 0.3333, 0.4994, 0.0555], ["Si", 0.4993, 0.8334, 0.0574], ["Si", 0.4999, 0.3337, 0.0552], ["Si", 0.6667, 0.6658, 0.0559], ["Si", 0.8333, 0.0001, 0.0569], ["Si", 0.667, 0.1668, 0.0559], ["Si", 0.833, 0.5015, 0.0549], ["Si", 0.9998, 0.8332, 0.0561], ["Si", 0.9999, 0.3347, 0.0558], ["C", 0.1667, 0.5, 0.07], ["C", 0.3333, 0.8333, 0.07], ["C", 0.1667, 1.0, 0.07], ["C", 0.3333, 0.3333, 0.07], ["C", 0.5, 0.6667, 0.07], ["C", 0.5, 0.1667, 0.07], ["C", 0.6667, 0.5, 0.07], ["C", 0.8333, 0.8333, 0.07], ["C", 0.6667, 1.0, 0.07], ["C", 0.8333, 0.3333, 0.07], ["C", 0.0, 0.6667, 0.07], ["C", 0.0, 0.1667, 0.07], ["Si", 0.1667, 0.5, 0.1123], ["Si", 0.3333, 0.8333, 0.1123], ["Si", 0.1667, 1.0, 0.1123], ["Si", 0.3333, 0.3333, 0.1123], ["Si", 0.5, 0.6667, 0.1123], ["Si", 0.5, 0.1667, 0.1123], ["Si", 0.6667, 0.5, 0.1123], ["Si", 0.8333, 0.8333, 0.1123], ["Si", 0.6667, 1.0, 0.1123], ["Si", 0.8333, 0.3333, 0.1123], ["Si", 0.0, 0.6667, 0.1123], ["Si", 0.0, 0.1667, 0.1123], ["C", 0.1667, 0.6667, 0.1263], ["C", 0.3333, 0.0, 0.1263], ["C", 0.1667, 0.1667, 0.1263], ["C", 0.3333, 0.5, 0.1263], ["C", 0.5, 0.8333, 0.1263], ["C", 0.5, 0.3333, 0.1263], ["C", 0.6667, 0.6667, 0.1263], ["C", 0.8333, 0.0, 0.1263], ["C", 0.6667, 0.1667, 0.1263], ["C", 0.8333, 0.5, 0.1263], ["C", 0.0, 0.8333, 0.1263], ["C", 0.0, 0.3333, 0.1263], ["Si", 0.1667, 0.6667, 0.1684], ["Si", 0.3333, 0.0, 0.1684], ["Si", 0.1667, 0.1667, 0.1684], ["Si", 0.3333, 0.5, 0.1684], ["Si", 0.5, 0.8333, 0.1684], ["Si", 0.5, 0.3333, 0.1684], ["Si", 0.6667, 0.6667, 0.1684], ["Si", 0.8333, 0.0, 0.1684], ["Si", 0.6667, 0.1667, 0.1684], ["Si", 0.8333, 0.5, 0.1684], ["Si", 0.0, 0.8333, 0.1684], ["Si", 0.0, 0.3333, 0.1684], ["C", 1.0, 0.5, 0.1823], ["C", 0.1667, 0.8333, 0.1823], ["C", 0.0, 0.0, 0.1823], ["C", 0.1667, 0.3333, 0.1823], ["C", 0.3333, 0.6667, 0.1823], ["C", 0.3333, 0.1667, 0.1823], ["C", 0.5, 0.5, 0.1823], ["C", 0.6667, 0.8333, 0.1823], ["C", 0.5, 1.0, 0.1823], ["C", 0.6667, 0.3333, 0.1823], ["C", 0.8333, 0.6667, 0.1823], ["C", 0.8333, 0.1667, 0.1823], ["Si", 1.0, 0.5, 0.2245], ["Si", 0.1667, 0.8333, 0.2245], ["Si", 0.0, 0.0, 0.2245], ["Si", 0.1667, 0.3333, 0.2245], ["Si", 0.3333, 0.6667, 0.2245], ["Si", 0.3333, 0.1667, 0.2245], ["Si", 0.5, 0.5, 0.2245], ["Si", 0.6667, 0.8333, 0.2245], ["Si", 0.5, 1.0, 0.2245], ["Si", 0.6667, 0.3333, 0.2245], ["Si", 0.8333, 0.6667, 0.2245], ["Si", 0.8333, 0.1667, 0.2245], ["C", 0.1667, 0.6667, 0.2386], ["C", 0.3333, 0.0, 0.2386], ["C", 0.1667, 0.1667, 0.2386], ["C", 0.3333, 0.5, 0.2386], ["C", 0.5, 0.8333, 0.2386], ["C", 0.5, 0.3333, 0.2386], ["C", 0.6667, 0.6667, 0.2386], ["C", 0.8333, 0.0, 0.2386], ["C", 0.6667, 0.1667, 0.2386], ["C", 0.8333, 0.5, 0.2386], ["C", 0.0, 0.8333, 0.2386], ["C", 0.0, 0.3333, 0.2386], ["H", 0.1667, 0.6667, 0.2624], ["H", 0.3333, 0.0, 0.2624], ["H", 0.1667, 0.1667, 0.2624], ["H", 0.3333, 0.5, 0.2624], ["H", 0.5, 0.8333, 0.2624], ["H", 0.5, 0.3333, 0.2624], ["H", 0.6667, 0.6667, 0.2624], ["H", 0.8333, 0.0, 0.2624], ["H", 0.6667, 0.1667, 0.2624], ["H", 0.8333, 0.5, 0.2624], ["H", 0.0, 0.8333, 0.2624], ["H", 0.0, 0.3333, 0.2624], ["O", 0.6351, 0.3244, 0.7907], ["O", 0.363, 0.697, 0.9643], ["O", 0.8482, 0.4826, 0.6919], ["P", 0.847, 0.5077, 0.6597], ["O", 0.3973, 0.0767, 0.9007], ["O", 0.8398, 0.6394, 0.6467], ["O", 0.8013, 0.2401, 0.744], ["O", 0.1791, 0.8452, 0.9655], ["O", 0.6604, 0.6286, 0.69], ["O", 0.6544, 0.5303, 0.7569], ["O", 0.5316, 0.1504, 0.7193], ["P", 0.165, 0.4462, 0.8277], ["O", 0.0955, 0.5235, 0.8423], ["O", 0.4948, 0.5201, 0.6473], ["P", 0.4567, 0.8646, 0.7638], ["O", 0.4267, 0.6456, 0.869], ["La", 0.7436, 0.2102, 0.6916], ["P", 0.7635, 0.7293, 0.8152], ["O", 0.2825, 0.1036, 0.6476], ["O", 0.7559, 0.8028, 0.788], ["O", 0.9982, 0.2754, 0.6866], ["O", 0.3753, 0.8622, 0.7915], ["P", 0.9849, 0.7805, 0.8592], ["O", 0.9904, 0.127, 0.9179], ["P", 0.0423, 0.2157, 0.7827], ["P", 0.5058, 0.8394, 0.6597], ["O", 0.0831, 0.7773, 0.7866], ["O", 0.8176, 0.1626, 0.8485], ["O", 0.9707, 0.853, 0.8873], ["P", 0.4995, 0.8321, 0.9515], ["O", 0.9993, 0.518, 0.9613], ["O", 0.6067, 0.0597, 0.8827], ["P", 0.4995, 0.1186, 0.8742], ["O", 0.2725, 0.1813, 0.8431], ["O", 0.33, 0.1648, 0.9613], ["P", 0.7685, 0.0936, 0.7537], ["O", 0.3029, 0.9807, 0.6943], ["O", 0.3825, 0.8973, 0.7367], ["P", 0.5165, 0.4919, 0.6823], ["O", 0.1414, 0.8493, 0.8487], ["La", 0.7659, 0.8086, 0.9203], ["O", 0.0853, 0.6959, 0.9168], ["P", 0.9812, 0.5415, 0.9268], ["O", 0.7536, 0.9352, 0.8787], ["O", 0.6205, 0.5965, 0.8897], ["O", 0.1895, 0.3576, 0.853], ["P", 0.7159, 0.4744, 0.7802], ["O", 0.2961, 0.5471, 0.8101], ["O", 0.0465, 0.9117, 0.6774], ["O", 0.367, 0.7032, 0.6462], ["O", 0.4545, 0.4424, 0.8482], ["O", 0.7952, 0.1597, 0.6456], ["La", 0.1736, 0.9542, 0.9259], ["O", 0.5117, 0.5084, 0.9615], ["O", 0.397, 0.5077, 0.6987], ["P", 0.7009, 0.0166, 0.8599], ["O", 0.104, 0.3004, 0.7547], ["O", 0.8803, 0.5241, 0.772], ["O", 0.7773, 0.004, 0.7286], ["O", 0.0009, 0.0888, 0.6471], ["P", 0.3057, 0.3094, 0.8615], ["La", 0.7439, 0.7554, 0.732], ["P", 0.3798, 0.0406, 0.726], ["O", 0.1346, 0.2994, 0.9624], ["O", 0.1806, 0.3477, 0.6464], ["O", 0.8234, 0.496, 0.9179], ["O", 0.8726, 0.1076, 0.7802], ["O", 0.5932, 0.9213, 0.8363], ["O", 0.462, 0.7321, 0.7546], ["O", 0.3181, 0.3054, 0.8943], ["La", 0.8584, 0.3858, 0.87], ["O", 0.8366, 0.7131, 0.9616], ["La", 0.5378, 0.3576, 0.928], ["O", 0.9519, 0.7417, 0.7383], ["La", 0.2492, 0.0217, 0.8027], ["O", 0.0442, 0.3237, 0.8073], ["O", 0.641, 0.8393, 0.9661], ["P", 0.0141, 0.6776, 0.76], ["O", 0.5001, 0.9701, 0.9636], ["O", 0.514, 0.3529, 0.6837], ["O", 0.521, 0.8238, 0.9193], ["O", 0.64, 0.8381, 0.6453], ["La", 0.3419, 0.7787, 0.8427], ["P", 0.196, 0.964, 0.6686], ["O", 0.1068, 0.1288, 0.7931], ["O", 0.9999, 0.0228, 0.9648], ["P", 0.9995, 0.1608, 0.9499], ["O", 0.7129, 0.3676, 0.6453], ["O", 0.7481, 0.5787, 0.8098], ["O", 0.0122, 0.4342, 0.9099], ["O", 0.6351, 0.6935, 0.8371], ["O", 0.4264, 0.0443, 0.8451], ["O", 0.658, 0.3135, 0.9633], ["O", 0.293, 0.0681, 0.7483], ["O", 0.862, 0.1598, 0.9631], ["O", 0.1848, 0.1993, 0.6909], ["O", 0.6127, 0.0038, 0.7686], ["P", 0.0898, 0.2224, 0.6709], ["P", 0.5334, 0.5973, 0.8634], ["O", 0.1117, 0.6288, 0.7452], ["O", 0.9006, 0.6193, 0.8591], ["O", 0.9844, 0.5136, 0.645], ["O", 0.1976, 0.8438, 0.6474], ["O", 0.5019, 0.9748, 0.6453], ["La", 0.2367, 0.5153, 0.7288], ["O", 0.9068, 0.8273, 0.8327], ["O", 0.5927, 0.2833, 0.8731], ["O", 0.5164, 0.8501, 0.6921]]}, "structure_after_r2scan": {"lattice_angstrom": [[9.228, 5.328, 0.0], [-9.228, 5.328, 0.0], [0.0, 0.0, 44.86]], "sites_fractional": [["Si", 0.0003, 0.4997, 0.6083], ["Si", 0.1698, 0.8343, 0.6108], ["Si", 0.9996, 0.0182, 0.6134], ["Si", 0.1669, 0.3372, 0.6102], ["Si", 0.3391, 0.6723, 0.6104], ["Si", 0.3254, 0.1555, 0.6121], ["Si", 0.4959, 0.4952, 0.6133], ["Si", 0.6658, 0.8346, 0.6095], ["Si", 0.5016, 0.9997, 0.6081], ["Si", 0.6717, 0.3386, 0.6084], ["Si", 0.8387, 0.6676, 0.6106], ["Si", 0.8244, 0.1665, 0.6126], ["C", 0.169, 0.6678, 0.5973], ["C", 0.3337, 0.9982, 0.5961], ["C", 0.1688, 0.1705, 0.5971], ["C", 0.3353, 0.5035, 0.5977], ["C", 0.5015, 0.8341, 0.5946], ["C", 0.4963, 0.329, 0.5991], ["C", 0.6669, 0.6644, 0.5991], ["C", 0.831, 0.0017, 0.5973], ["C", 0.6637, 0.1691, 0.5957], ["C", 0.8365, 0.5041, 0.5942], ["C", 0.0024, 0.8425, 0.5999], ["C", 0.9976, 0.3317, 0.5969], ["Si", 0.1676, 0.667, 0.5547], ["Si", 0.3335, 0.0001, 0.5544], ["Si", 0.1668, 0.1669, 0.555], ["Si", 0.3339, 0.5008, 0.5551], ["Si", 0.5001, 0.8333, 0.5537], ["Si", 0.4983, 0.3317, 0.5555], ["Si", 0.6665, 0.6658, 0.5555], ["Si", 0.8333, 0.0006, 0.5551], ["Si", 0.6662, 0.167, 0.5542], ["Si", 0.8338, 0.5006, 0.5535], ["Si", 0.0003, 0.8359, 0.5558], ["Si", 0.9989, 0.3322, 0.5549], ["C", 0.1667, 0.5, 0.5408], ["C", 0.3333, 0.8333, 0.5408], ["C", 0.1667, 1.0, 0.5408], ["C", 0.3333, 0.3333, 0.5408], ["C", 0.5, 0.6667, 0.5408], ["C", 0.5, 0.1667, 0.5408], ["C", 0.6667, 0.5, 0.5408], ["C", 0.8333, 0.8333, 0.5408], ["C", 0.6667, 1.0, 0.5408], ["C", 0.8333, 0.3333, 0.5408], ["C", 0.0, 0.6667, 0.5408], ["C", 0.0, 0.1667, 0.5408], ["Si", 0.1667, 0.5, 0.4986], ["Si", 0.3333, 0.8333, 0.4986], ["Si", 0.1667, 1.0, 0.4986], ["Si", 0.3333, 0.3333, 0.4986], ["Si", 0.5, 0.6667, 0.4986], ["Si", 0.5, 0.1667, 0.4986], ["Si", 0.6667, 0.5, 0.4986], ["Si", 0.8333, 0.8333, 0.4986], ["Si", 0.6667, 1.0, 0.4986], ["Si", 0.8333, 0.3333, 0.4986], ["Si", 0.0, 0.6667, 0.4986], ["Si", 0.0, 0.1667, 0.4986], ["C", 0.1667, 0.6667, 0.4846], ["C", 0.3333, 0.0, 0.4846], ["C", 0.1667, 0.1667, 0.4846], ["C", 0.3333, 0.5, 0.4846], ["C", 0.5, 0.8333, 0.4846], ["C", 0.5, 0.3333, 0.4846], ["C", 0.6667, 0.6667, 0.4846], ["C", 0.8333, 0.0, 0.4846], ["C", 0.6667, 0.1667, 0.4846], ["C", 0.8333, 0.5, 0.4846], ["C", 0.0, 0.8333, 0.4846], ["C", 0.0, 0.3333, 0.4846], ["Si", 0.1667, 0.6667, 0.4425], ["Si", 0.3333, 0.0, 0.4425], ["Si", 0.1667, 0.1667, 0.4425], ["Si", 0.3333, 0.5, 0.4425], ["Si", 0.5, 0.8333, 0.4425], ["Si", 0.5, 0.3333, 0.4425], ["Si", 0.6667, 0.6667, 0.4425], ["Si", 0.8333, 0.0, 0.4425], ["Si", 0.6667, 0.1667, 0.4425], ["Si", 0.8333, 0.5, 0.4425], ["Si", 0.0, 0.8333, 0.4425], ["Si", 0.0, 0.3333, 0.4425], ["C", 1.0, 0.5, 0.4286], ["C", 0.1667, 0.8333, 0.4286], ["C", 0.0, 0.0, 0.4286], ["C", 0.1667, 0.3333, 0.4286], ["C", 0.3333, 0.6667, 0.4286], ["C", 0.3333, 0.1667, 0.4286], ["C", 0.5, 0.5, 0.4286], ["C", 0.6667, 0.8333, 0.4286], ["C", 0.5, 1.0, 0.4286], ["C", 0.6667, 0.3333, 0.4286], ["C", 0.8333, 0.6667, 0.4286], ["C", 0.8333, 0.1667, 0.4286], ["Si", 1.0, 0.5, 0.3864], ["Si", 0.1667, 0.8333, 0.3864], ["Si", 0.0, 0.0, 0.3864], ["Si", 0.1667, 0.3333, 0.3864], ["Si", 0.3333, 0.6667, 0.3864], ["Si", 0.3333, 0.1667, 0.3864], ["Si", 0.5, 0.5, 0.3864], ["Si", 0.6667, 0.8333, 0.3864], ["Si", 0.5, 1.0, 0.3864], ["Si", 0.6667, 0.3333, 0.3864], ["Si", 0.8333, 0.6667, 0.3864], ["Si", 0.8333, 0.1667, 0.3864], ["C", 0.1667, 0.6667, 0.3723], ["C", 0.3333, 0.0, 0.3723], ["C", 0.1667, 0.1667, 0.3723], ["C", 0.3333, 0.5, 0.3723], ["C", 0.5, 0.8333, 0.3723], ["C", 0.5, 0.3333, 0.3723], ["C", 0.6667, 0.6667, 0.3723], ["C", 0.8333, 0.0, 0.3723], ["C", 0.6667, 0.1667, 0.3723], ["C", 0.8333, 0.5, 0.3723], ["C", 0.0, 0.8333, 0.3723], ["C", 0.0, 0.3333, 0.3723], ["H", 0.1667, 0.6667, 0.3485], ["H", 0.3333, 0.0, 0.3485], ["H", 0.1667, 0.1667, 0.3485], ["H", 0.3333, 0.5, 0.3485], ["H", 0.5, 0.8333, 0.3485], ["H", 0.5, 0.3333, 0.3485], ["H", 0.6667, 0.6667, 0.3485], ["H", 0.8333, 0.0, 0.3485], ["H", 0.6667, 0.1667, 0.3485], ["H", 0.8333, 0.5, 0.3485], ["H", 0.0, 0.8333, 0.3485], ["H", 0.0, 0.3333, 0.3485], ["Si", 0.9972, 0.5034, 0.999], ["Si", 0.1691, 0.8357, 0.0007], ["Si", 0.0016, 0.0001, 0.0012], ["Si", 0.1641, 0.3298, 0.0002], ["Si", 0.3333, 0.6661, 0.002], ["Si", 0.3344, 0.165, 0.9979], ["Si", 0.507, 0.4992, 0.997], ["Si", 0.6632, 0.8298, 0.0024], ["Si", 0.5004, 0.9951, 0.0012], ["Si", 0.6669, 0.3296, 0.9995], ["Si", 0.8369, 0.6752, 1.0], ["Si", 0.8362, 0.1659, 0.0005], ["C", 0.166, 0.6654, 0.0138], ["C", 0.3373, 0.0014, 0.014], ["C", 0.1681, 0.1666, 0.0141], ["C", 0.3344, 0.4971, 0.0118], ["C", 0.499, 0.8309, 0.0162], ["C", 0.5002, 0.3317, 0.0131], ["C", 0.666, 0.6658, 0.0143], ["C", 0.8326, 0.9977, 0.0141], ["C", 0.6686, 0.1627, 0.0136], ["C", 0.8322, 0.5022, 0.0132], ["C", 0.0041, 0.8369, 0.015], ["C", 0.9999, 0.3359, 0.0135], ["Si", 0.1661, 0.6662, 0.056], ["Si", 0.3344, 0.0009, 0.0559], ["Si", 0.1676, 0.1666, 0.056], ["Si", 0.3336, 0.4987, 0.0553], ["Si", 0.4997, 0.833, 0.0572], ["Si", 0.4997, 0.3331, 0.0552], ["Si", 0.6661, 0.6656, 0.056], ["Si", 0.833, 0.9992, 0.0563], ["Si", 0.667, 0.1658, 0.0559], ["Si", 0.8329, 0.5006, 0.0554], ["Si", 0.0008, 0.8343, 0.0564], ["Si", 0.9998, 0.3342, 0.0558], ["C", 0.1667, 0.5, 0.07], ["C", 0.3333, 0.8333, 0.07], ["C", 0.1667, 1.0, 0.07], ["C", 0.3333, 0.3333, 0.07], ["C", 0.5, 0.6667, 0.07], ["C", 0.5, 0.1667, 0.07], ["C", 0.6667, 0.5, 0.07], ["C", 0.8333, 0.8333, 0.07], ["C", 0.6667, 1.0, 0.07], ["C", 0.8333, 0.3333, 0.07], ["C", 0.0, 0.6667, 0.07], ["C", 0.0, 0.1667, 0.07], ["Si", 0.1667, 0.5, 0.1123], ["Si", 0.3333, 0.8333, 0.1123], ["Si", 0.1667, 1.0, 0.1123], ["Si", 0.3333, 0.3333, 0.1123], ["Si", 0.5, 0.6667, 0.1123], ["Si", 0.5, 0.1667, 0.1123], ["Si", 0.6667, 0.5, 0.1123], ["Si", 0.8333, 0.8333, 0.1123], ["Si", 0.6667, 1.0, 0.1123], ["Si", 0.8333, 0.3333, 0.1123], ["Si", 0.0, 0.6667, 0.1123], ["Si", 0.0, 0.1667, 0.1123], ["C", 0.1667, 0.6667, 0.1263], ["C", 0.3333, 0.0, 0.1263], ["C", 0.1667, 0.1667, 0.1263], ["C", 0.3333, 0.5, 0.1263], ["C", 0.5, 0.8333, 0.1263], ["C", 0.5, 0.3333, 0.1263], ["C", 0.6667, 0.6667, 0.1263], ["C", 0.8333, 0.0, 0.1263], ["C", 0.6667, 0.1667, 0.1263], ["C", 0.8333, 0.5, 0.1263], ["C", 0.0, 0.8333, 0.1263], ["C", 0.0, 0.3333, 0.1263], ["Si", 0.1667, 0.6667, 0.1684], ["Si", 0.3333, 0.0, 0.1684], ["Si", 0.1667, 0.1667, 0.1684], ["Si", 0.3333, 0.5, 0.1684], ["Si", 0.5, 0.8333, 0.1684], ["Si", 0.5, 0.3333, 0.1684], ["Si", 0.6667, 0.6667, 0.1684], ["Si", 0.8333, 0.0, 0.1684], ["Si", 0.6667, 0.1667, 0.1684], ["Si", 0.8333, 0.5, 0.1684], ["Si", 0.0, 0.8333, 0.1684], ["Si", 0.0, 0.3333, 0.1684], ["C", 1.0, 0.5, 0.1823], ["C", 0.1667, 0.8333, 0.1823], ["C", 0.0, 0.0, 0.1823], ["C", 0.1667, 0.3333, 0.1823], ["C", 0.3333, 0.6667, 0.1823], ["C", 0.3333, 0.1667, 0.1823], ["C", 0.5, 0.5, 0.1823], ["C", 0.6667, 0.8333, 0.1823], ["C", 0.5, 1.0, 0.1823], ["C", 0.6667, 0.3333, 0.1823], ["C", 0.8333, 0.6667, 0.1823], ["C", 0.8333, 0.1667, 0.1823], ["Si", 1.0, 0.5, 0.2245], ["Si", 0.1667, 0.8333, 0.2245], ["Si", 0.0, 0.0, 0.2245], ["Si", 0.1667, 0.3333, 0.2245], ["Si", 0.3333, 0.6667, 0.2245], ["Si", 0.3333, 0.1667, 0.2245], ["Si", 0.5, 0.5, 0.2245], ["Si", 0.6667, 0.8333, 0.2245], ["Si", 0.5, 1.0, 0.2245], ["Si", 0.6667, 0.3333, 0.2245], ["Si", 0.8333, 0.6667, 0.2245], ["Si", 0.8333, 0.1667, 0.2245], ["C", 0.1667, 0.6667, 0.2386], ["C", 0.3333, 0.0, 0.2386], ["C", 0.1667, 0.1667, 0.2386], ["C", 0.3333, 0.5, 0.2386], ["C", 0.5, 0.8333, 0.2386], ["C", 0.5, 0.3333, 0.2386], ["C", 0.6667, 0.6667, 0.2386], ["C", 0.8333, 0.0, 0.2386], ["C", 0.6667, 0.1667, 0.2386], ["C", 0.8333, 0.5, 0.2386], ["C", 0.0, 0.8333, 0.2386], ["C", 0.0, 0.3333, 0.2386], ["H", 0.1667, 0.6667, 0.2624], ["H", 0.3333, 0.0, 0.2624], ["H", 0.1667, 0.1667, 0.2624], ["H", 0.3333, 0.5, 0.2624], ["H", 0.5, 0.8333, 0.2624], ["H", 0.5, 0.3333, 0.2624], ["H", 0.6667, 0.6667, 0.2624], ["H", 0.8333, 0.0, 0.2624], ["H", 0.6667, 0.1667, 0.2624], ["H", 0.8333, 0.5, 0.2624], ["H", 0.0, 0.8333, 0.2624], ["H", 0.0, 0.3333, 0.2624], ["O", 0.622, 0.2394, 0.796], ["O", 0.3579, 0.6892, 0.9652], ["O", 0.8463, 0.4681, 0.6913], ["P", 0.8519, 0.504, 0.6596], ["O", 0.4397, 0.0497, 0.9134], ["O", 0.8585, 0.6436, 0.6469], ["O", 0.7711, 0.1446, 0.733], ["O", 0.1719, 0.844, 0.9654], ["O", 0.6692, 0.5849, 0.6867], ["O", 0.6122, 0.4318, 0.7613], ["O", 0.5036, 0.1179, 0.7292], ["P", 0.1626, 0.3823, 0.8272], ["O", 0.1089, 0.462, 0.8464], ["O", 0.4736, 0.4776, 0.6491], ["P", 0.4212, 0.8063, 0.7617], ["O", 0.4058, 0.5668, 0.8669], ["La", 0.685, 0.2001, 0.6911], ["P", 0.7508, 0.6497, 0.8164], ["O", 0.2852, 0.1019, 0.6478], ["O", 0.7305, 0.7198, 0.79], ["O", 0.9872, 0.264, 0.6876], ["O", 0.3522, 0.8095, 0.791], ["P", 0.9801, 0.7152, 0.8601], ["O", 0.0005, 0.1509, 0.9168], ["P", 0.9971, 0.1474, 0.7855], ["P", 0.5093, 0.8437, 0.6602], ["O", 0.0477, 0.6743, 0.7846], ["O", 0.8419, 0.091, 0.8516], ["O", 0.9711, 0.8033, 0.8855], ["P", 0.493, 0.8209, 0.9508], ["O", 0.9945, 0.5135, 0.9626], ["O", 0.6533, 0.045, 0.8876], ["P", 0.5183, 0.0712, 0.8837], ["O", 0.2813, 0.1143, 0.8326], ["O", 0.3284, 0.1588, 0.9617], ["P", 0.7402, 0.0164, 0.7515], ["O", 0.3148, 0.9762, 0.6929], ["O", 0.3446, 0.8481, 0.736], ["P", 0.5184, 0.455, 0.6827], ["O", 0.1328, 0.7788, 0.8471], ["La", 0.737, 0.7126, 0.9242], ["O", 0.0895, 0.6738, 0.9172], ["P", 0.9629, 0.5331, 0.9286], ["O", 0.7531, 0.8739, 0.8866], ["O", 0.5829, 0.5105, 0.8916], ["O", 0.1824, 0.2739, 0.8484], ["P", 0.6884, 0.3838, 0.7828], ["O", 0.2873, 0.4758, 0.8078], ["O", 0.0587, 0.92, 0.6804], ["O", 0.3706, 0.7041, 0.6475], ["O", 0.4479, 0.3693, 0.8463], ["O", 0.7907, 0.1621, 0.6468], ["La", 0.1796, 0.9356, 0.9227], ["O", 0.5284, 0.5046, 0.961], ["O", 0.4228, 0.4813, 0.7046], ["P", 0.7155, 0.9605, 0.8659], ["O", 0.0742, 0.2217, 0.7573], ["O", 0.8447, 0.4276, 0.7696], ["O", 0.7711, 0.9082, 0.7374], ["O", 0.9989, 0.0803, 0.6479], ["P", 0.2988, 0.2246, 0.8549], ["La", 0.6858, 0.6576, 0.7365], ["P", 0.3513, 0.9987, 0.7284], ["O", 0.135, 0.3013, 0.9632], ["O", 0.1675, 0.3432, 0.6464], ["O", 0.8163, 0.5257, 0.9245], ["O", 0.8272, 0.0744, 0.7819], ["O", 0.5946, 0.8663, 0.8444], ["O", 0.4207, 0.6723, 0.7518], ["O", 0.2952, 0.192, 0.8873], ["La", 0.8592, 0.3131, 0.8687], ["O", 0.8509, 0.7207, 0.9656], ["La", 0.5264, 0.3126, 0.9292], ["O", 0.9035, 0.6521, 0.7395], ["La", 0.1673, 0.9191, 0.7988], ["O", 0.0223, 0.2705, 0.8086], ["O", 0.6346, 0.8245, 0.9647], ["P", 0.9738, 0.5826, 0.7573], ["O", 0.502, 0.9615, 0.9642], ["O", 0.5114, 0.3115, 0.6845], ["O", 0.4933, 0.8022, 0.9185], ["O", 0.6403, 0.8362, 0.646], ["La", 0.3446, 0.7296, 0.8438], ["P", 0.201, 0.9612, 0.6689], ["O", 0.0323, 0.039, 0.7976], ["O", 0.0024, 0.0262, 0.9636], ["P", 0.0005, 0.164, 0.9492], ["O", 0.7117, 0.3727, 0.6445], ["O", 0.7373, 0.5001, 0.8112], ["O", 0.9557, 0.4008, 0.9133], ["O", 0.6362, 0.6243, 0.841], ["O", 0.4163, 0.9681, 0.8607], ["O", 0.6643, 0.3053, 0.9645], ["O", 0.2396, 0.005, 0.7472], ["O", 0.8631, 0.1603, 0.9634], ["O", 0.1862, 0.2147, 0.6912], ["O", 0.5805, 0.9408, 0.7642], ["P", 0.0785, 0.2168, 0.6705], ["P", 0.5136, 0.5189, 0.8632], ["O", 0.0701, 0.5398, 0.7401], ["O", 0.8954, 0.5542, 0.8624], ["O", 0.9866, 0.505, 0.6451], ["O", 0.1931, 0.839, 0.6473], ["O", 0.5018, 0.976, 0.6452], ["La", 0.1932, 0.4162, 0.7261], ["O", 0.901, 0.7523, 0.8312], ["O", 0.5984, 0.2346, 0.8772], ["O", 0.5264, 0.8678, 0.6923]]}, "definitions": "The barrier for holes is the channel's valence edge less the insulator's, and that for electrons is the insulator's conduction edge less the channel's. By our own rule, the glass's valence edge passes over one filled level for every 20 anions, which in oxides usually puts it 0.2 to 0.7 eV under the highest, and with nitrogen can put it further. Its conduction edge passes over up to as many empty levels that are spread over fewer than ten atoms.", "run_times": ["r²SCAN and HSE06 on the channel's crystal (8 atoms): 8 s on 16 vCPUs (Intel Xeon).", "melt, quench and vibrations of the glass with PET-MAD, 6 runs (109 atoms): 2,513 to 5,210 s each on 4 vCPUs (AMD EPYC).", "r²SCAN relaxation of the glass in the DFT code, 6 runs (109 atoms): 321 to 1,168 s each on 16 vCPUs (AMD EPYC, Intel Xeon).", "levels of the glass in the DFT code, once with HSE06 and twice with dielectric-dependent PBE0, 6 runs (109 atoms): 305 to 1,242 s each on 16 vCPUs (AMD EPYC, Intel Xeon).", "melt and quench of the insulator on the channel with PET-MAD, 10 runs (276 atoms): 651 to 3,178 s each on 16 vCPUs (AMD EPYC, Intel Xeon).", "r²SCAN relaxation of the stack in the DFT code, 10 runs (372 atoms): 273 to 530 s each on 16 vCPUs (AMD EPYC, Intel Xeon)."]}